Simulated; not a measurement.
{"material": "amorphous Al₄₅La₃₂Hf₂₃ oxide", "nominal_atomic_percent": {"Al": 17.21, "Hf": 8.8, "La": 12.24, "O": 61.76}, "how_its_cells_were_made": "The learned potential PET-MAD-S 1.6 cooled 6 melts of about 102 atoms (starting temperature 4100 to 4500 K) at 90 to 98 K/ps, with its pressure corrected to DFT's, to 45% of their starting temperature, and then to 300 K in a few ps. VASP, in r²SCAN+rVV10 without spin, then relaxed each glass's atoms and volume at 0 K. Springs kept the hot anions from pairing. So fast a quench leaves more disorder than a real glass has, and the composition may really crystallise or unmix.", "cell": "Number 2 of 6. One cell's values scatter about the glass's.", "atoms_in_the_cell": {"Al": 17, "Hf": 9, "La": 13, "O": 63}, "structure": {"method": "A learned potential's quench, last relaxed in r²SCAN+rVV10 by our DFT code.", "cubic_cell_side_angstrom": 11.143, "positions_angstrom": {"Al": [[5.12, 9.97, 1.3], [4.76, 6.51, 4.14], [7.54, 5.15, 4.45], [8.54, 5.74, 1.53], [0.12, 1.02, 0.32], [5.72, 2.41, 8.11], [0.39, 8.4, 4.98], [4.41, 9.13, 8.66], [4.39, 5.04, 1.3], [2.93, 4.04, 8.14], [5.61, 0.03, 10.13], [4.36, 9.46, 5.27], [10.04, 8.85, 9.94], [8.97, 6.66, 6.78], [1.15, 6.07, 6.76], [4.92, 3.92, 5.72], [9.97, 6.07, 9.05]], "Hf": [[7.36, 9.65, 7.27], [0.27, 2.92, 6.08], [2.19, 9.24, 10.89], [9.49, 2.56, 2.72], [2.51, 7.7, 2.57], [3.62, 6.35, 9.7], [1.67, 9.12, 7.51], [10.58, 5.41, 3.82], [10.11, 8.24, 1.86]], "La": [[5.27, 1.34, 3.24], [0.8, 4.99, 0.46], [2.48, 3.85, 3.55], [3.08, 2.03, 0.1], [7.52, 8.69, 3.96], [1.56, 0.11, 3.13], [10.4, 11.09, 7.92], [8.17, 11.1, 1.07], [9.38, 2.87, 9.64], [3.34, 1.07, 6.54], [7.08, 7.31, 10.35], [7.98, 2.09, 5.93], [6.55, 3.2, 11.06]], "O": [[10.06, 2.23, 7.36], [6.05, 9.54, 5.68], [8.64, 2.62, 0.91], [8.2, 8.11, 6.27], [0.51, 9.3, 9.35], [2.97, 1.72, 2.44], [11.14, 9.5, 6.28], [8.35, 6.19, 8.37], [8.08, 7.43, 1.69], [3.21, 4.27, 9.83], [6.59, 3.94, 5.24], [2.82, 4.24, 1.27], [0.94, 8.49, 1.32], [5.3, 3.59, 1.79], [8.96, 5.58, 5.4], [7.16, 0.94, 10.41], [1.55, 11.11, 0.4], [5.14, 5.74, 11.0], [10.59, 1.0, 1.98], [1.51, 9.03, 3.8], [5.81, 1.47, 6.65], [1.59, 7.58, 6.05], [7.88, 1.58, 3.47], [10.77, 4.64, 9.53], [5.02, 0.58, 0.83], [6.26, 9.53, 0.04], [1.28, 1.71, 4.94], [10.36, 7.46, 4.07], [3.67, 9.45, 6.96], [5.89, 10.16, 8.57], [3.86, 10.21, 10.04], [9.88, 3.14, 4.73], [6.49, 6.49, 4.12], [4.12, 6.25, 2.52], [0.76, 2.61, 11.11], [4.04, 5.29, 5.12], [5.16, 7.51, 8.95], [9.33, 9.67, 2.95], [0.74, 4.86, 5.51], [1.85, 2.93, 7.38], [3.71, 10.95, 4.57], [2.58, 6.98, 0.14], [4.54, 3.66, 7.45], [10.7, 6.53, 7.45], [1.39, 6.12, 3.15], [7.25, 3.09, 8.53], [6.13, 10.19, 2.73], [9.64, 9.48, 0.35], [10.11, 0.72, 10.19], [3.51, 9.24, 1.47], [10.26, 6.09, 1.8], [1.62, 11.08, 7.62], [0.08, 3.82, 2.65], [10.04, 7.17, 10.37], [7.96, 5.15, 0.02], [4.02, 8.09, 4.23], [8.49, 4.7, 2.99], [2.42, 5.71, 7.91], [2.75, 8.22, 9.04], [4.09, 2.66, 4.84], [8.45, 11.08, 6.6], [8.78, 9.27, 8.79], [4.81, 1.65, 9.42]]}}, "density": {"method": "The volume that VASP's r²SCAN+rVV10 gave after the learned potential's quench.", "known_error": "It was 4% from the measured density (root mean square) in 45 oxide glasses and dense films.", "g_per_cm3": 5.85}, "thermal_conductivity": {"method": "Calculated by the harmonic theory of Allen and Feldman, in r²SCAN+rVV10 without spin, by our plane-wave PAW DFT code. That relaxed the cell's atoms again at its volume, to 0.003 eV/Å, and found its force constants by perturbation theory, at 500 eV and Γ. They were interpolated to 4×4×4 wavevectors, with the long-ranged forces of the Born charges. A mode's diffusivity sums its couplings to the others by the heat flux, and we gave that sum's delta function a Gaussian's standard deviation of 1.1 meV, which is four spacings of the lower half of the modes. The modes have Bose–Einstein statistics, and the structure is frozen at every temperature. Anharmonicity, the long free paths of sound waves, any electrons' heat and a film's interfaces are left out.", "known_error": "It usually reads low, and it failed its check on films. For about 55 bulk oxide glasses at room temperature, it gave a median 0.8 of the measured value, and 0.65 to 1.1 for eight in ten. About a quarter of those were measured as diffusivities, which we multiplied by our own heat capacities. For 19 oxide and nitride films the median was 0.8 too, but that range was 0.5 to 1.6, and it predicted the changes between one laboratory's films no better than assuming none. In–Zn and In–Ga–Zn oxides read 0.45 to 0.75, and no oxide of Hf or Zr could be checked. Other temperatures are nearly unchecked, and the cold values can be much lower still, as Si₃N₄'s was at 100 K.", "at_300_k_w_per_m_k": 0.736, "along_x_y_and_z_at_300_k_w_per_m_k": [0.73, 0.731, 0.748], "by_temperature_w_per_m_k": {"100 K": 0.361, "150 K": 0.502, "200 K": 0.607, "250 K": 0.682, "300 K": 0.736, "400 K": 0.805, "500 K": 0.843, "600 K": 0.867}}, "dielectric_response": {"method": "Perturbation theory in r²SCAN+rVV10 by our DFT code, on a shifted 2×2×2 mesh, with the ions' part from the harmonic modes at Γ. One soft mode can dominate that part in a cell.", "known_error": "These weren't themselves checked against measurements. In 356 oxide cells both constants were a median 2% above those of a method in VASP, whose static constant erred by about 25% against measured oxides. That one was 1.6 to 1.8 times too high for five of nine films with much La or Zr, and only 0.4 to 0.6 of the four highest measured constants, those of Nb₂O₅, SrTa₂O₆, LaLuO₃ and a bismuth borate.", "electronic_dielectric_constant": 3.63, "static_dielectric_constant": 15.0, "mean_born_charges_e": {"Al": 2.73, "Hf": 4.6, "La": 4.03, "O": -2.23}}, "run_times": ["r²SCAN+rVV10 relaxation, perturbation theory with a field and Allen–Feldman sums in our DFT code (102 atoms): 638 s on 16 vCPUs (AMD EPYC)."]}